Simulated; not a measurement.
{"formula": "ScGa3N4", "space_group": "Cm", "property": "point defect", "of": {"defect": "Mg on Sc's site"}, "method": {"name": "HSE06 supercell at one k-point, with the atoms relaxed from where r²SCAN left them after a search in PBEsol, and corrected for its size, with r²SCAN's changes of energy in a larger supercell of 144 atoms", "program": "VASP 6.6.1, with our DFT code for the band gap and the permittivities, and pydefect 0.10.1 for the correction", "known_error": "Only two deep acceptors' levels were checked, which were 0.06 and 0.13 eV deeper than measured; it binds localised holes less deeply than our study in r²SCAN, by up to 2 eV in the widest gaps; those tests had no larger supercell and no relaxation in the hybrid."}, "notes": ["Charges from +3 to −1 were calculated, in a supercell of 72 atoms whose images lie 9.8 Å apart. There, at one mean-value k-point, away from Γ, VASP relaxed 26 defect structures with PBEsol, and then, with r²SCAN, the best at each charge that the defect held. A relaxation stops, often at its first step in the second functional, once it is predicted to gain under 4 meV more in the first or 8 meV in the second, and that gain is counted. One that runs out of steps may have up to 50 meV left. The size correction (after Kumagai and Oba) uses a static permittivity of 10.5 to 11.8 by axis.", "Each charge's spin was chosen in PBEsol, at a k-point that splits degenerate levels, so a higher one may be the true one. Only the nearest neighbours are listed, so longer bonds may be left out.", "The remaining notes are on the crystal's structure and ground state.", "The gap in r²SCAN is typically 20 to 30% too narrow, by our tests."], "caution": "Some of these results are doubtful; see the notes after them.", "values": {"host_band_gap_eV": 3.39, "stable_charges": [3, 0, -1], "further_charges_may_be_stable": true, "transition_levels": [{"charges": "+3/0", "above_valence_band_eV": 0.26, "below_conduction_band_eV": 3.13}, {"charges": "0/-1", "above_valence_band_eV": 0.58, "below_conduction_band_eV": 2.81}], "capture_of_a_carrier": {"charge_before": 0, "captures": "electron", "zero_phonon_line_eV": 2.81, "relaxation_energy_eV": 0.57, "mean_phonon_energy_meV": 63, "huang_rhys_factor": 9.1, "classical_barrier_to_nonradiative_capture_eV": 2.18, "emission_peak_if_radiative_eV": 2.24, "emission_width_at_300_K_eV": 0.49}}, "structure": {"cell": {"a": 11.922, "b": 3.263, "c": 5.664, "beta": 118.33}, "sites": [["Sc", "2a", 0, 0, 0], ["Ga", "2a", 0.2433, 0, 0.9038], ["Ga", "2a", 0.4974, 0, 0.4916], ["Ga", "2a", 0.7493, 0, 0.4161], ["N", "2a", 0.057, 0, 0.7067], ["N", "2a", 0.3067, 0, 0.3015], ["N", "2a", 0.5645, 0, 0.242], ["N", "2a", 0.8014, 0, 0.8011]], "relaxed_in": "r²SCAN", "starting_structure": "an ordered model of a disordered alloy, made by putting other elements into a structure from the Materials Project or the Crystallography Open Database and relaxing it with the learned potential PET-OMat"}, "ground_state": {"method": "r²SCAN", "program": "our DFT code", "energy_above_hull_meV_per_atom": 135, "magnetic_order": "none"}, "notes_on_the_results": {"notes": ["VASP then relaxed the perfect cell and six of the defect's structures in HSE06, on the same lattice. The perfect cell's atoms moved by up to 0.01 Å, which gained 0.01 eV, and the defect's structures were given the same moves beforehand. The valence-band top is the perfect cell's highest level, moved by r²SCAN's step from its k-point to the true top, and the gap of 3.4 eV is HSE06's by our DFT code.", "With r²SCAN, VASP also relaxed the states that are stable or nearly so in a larger supercell, of 144 atoms whose images lie 12.4 Å apart, and corrected them likewise. That changed their energies by −0.04 eV at 0 and 0.00 eV at −1. HSE06 wasn't run in that cell, and its energies at those charges are given the same changes.", "As the Fermi level rises through the gap, the defect's charge goes from +3 to 0, then −1. (+3/0) lies 0.26 eV above the valence-band top and 3.13 eV below the conduction-band bottom. It takes more than one electron at once (negative U), and there the charge +2 lies 0.45 eV higher and +1 lies 0.58 eV higher. (0/−1) lies 0.58 eV above the valence-band top and 2.81 eV below the conduction-band bottom.", "Counting from the valence-band top, the study from r²SCAN's energies, in the same gap, has (0/−1) at 0.77 eV. That study's energy at a charge of 0 isn't plain r²SCAN's, whose self-interaction tends to spread a carrier. The trapped hole's energy is taken from its orbital, as calculated in the same structure without that carrier.", "At a charge of −1, it has 4 N at 2.02 to 2.06 Å, where Sc had 4 N at 2.03 to 2.08 Å. At a charge of 0, with one unpaired electron and 72% of the atoms' spin on two N, it has 4 N at 2.01 to 2.06 Å, where Sc had 4 N at 2.03 to 2.08 Å. At a charge of +3, with two unpaired electrons and 73% of the atoms' spin on two N, it has 4 N at 1.92 to 2.14 Å, where Sc had 4 N at 2.03 to 2.08 Å, and lies 0.4 Å off the site, and 2 N atoms have moved 1.0 to 1.3 Å off their sites.", "At a charge of +1 it can rearrange, but the best such structure that was found misses being stable by 0.58 eV where it comes nearest: it has 4 N at 1.95 to 2.00 Å, where Sc had 4 N at 2.03 to 2.08 Å, and lies 0.4 Å off the site, and 2 N atoms have moved 0.8 Å off their sites.", "The defect's own relaxation in HSE06 gained 0.03 eV at +3, 0.04 eV at +2, 0.02 eV at +1, 0.16 eV at 0 and 0.01 eV at −1. With self-interaction taken out, the study in r²SCAN traps a hole 0.77 eV from the valence-band top, at a charge of 0. Methods can differ by half an eV or more on such a carrier, even on one structure.", "At a charge of 0 the defect can capture an electron from the conduction-band bottom, which frees 2.81 eV. The atoms then move, by 1.5 amu^½ Å in mass-weighted distance, and give 0.57 eV to phonons, so the emission peaks at 2.24 eV. Of that relaxation, 0.16 eV is the correction for the cell's size, mostly for the ions' polarisation beyond it. The motion and its forces are only those within the cell. By the forces that set off that motion, the phonons' mean energy is 63 meV, and so the Huang–Rhys factor is 9.1. That makes the band 0.45 eV wide at half its height in the cold, and 0.49 eV at 300 K. The two states' parabolas cross 2.2 eV up, which is the classical barrier to capture without light. Any error in HSE06's gap passes into these energies. Stiff modes rule the phonons' mean energy, so the Huang–Rhys factor is a lower bound. In our one test, HSE06 put the emission of C in GaN 0.6 eV too low.", "That near the valence-band top, and at so high a charge, (+3/0) may not lie in the gap at all, given the error of the correction for the cell's size.", "No starting structure put a second hole into the first one's distortion, so a state with two may lie lower than any here, which would deepen its level or add one.", "HSE06 often makes so wide a gap too narrow, by a few tenths of an eV or, in the widest, by over 2 eV, so levels may lie further from one edge or both than is given, and one just inside the true gap may be missed."]}, "run_times": {"this_property": ["Our DFT code, r²SCAN single point (8 atoms, 96 k-points): 5 s on 4 vCPUs (Intel Xeon 6975P-C).", "Our DFT code, HSE06 single point with band energies (8 atoms, 108 k-points, bands at 4 k-points): 42 s on 16 vCPUs (AMD EPYC).", "Our DFT code, r²SCAN single point with band energies (8 atoms, 225 k-points, bands at 4 k-points): 8 s on 4 vCPUs (AMD EPYC 9R45).", "Our DFT code, r²SCAN DFPT Γ-point phonons, permittivity and Born charges with their ground state (8 atoms, 160 k-points, further k-points of its own for the field's response): 17 s on 16 vCPUs (AMD EPYC).", "pydefect, finite-size charge corrections, 42 runs: 2 to 4 s each on 4 vCPUs, summing to 1.7 min.", "Its runs, timed or not, include those on the perfect crystal, and the semilocal search for the defect's structures."]}}